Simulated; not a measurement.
{"formula": "Ba4Ta2O9", "space_group": "P6_3/m", "property": "infrared spectrum", "method": {"name": "r²SCAN, from the harmonic vibrations at Γ and the Born charges", "program": "dft", "known_error": "In our tests of r²SCAN on 200 measured infrared and Raman lines of 41 crystals, half of the frequencies were within 1.6% and nine in ten within 7%, soft ones worst, but no intensity was compared with a measurement."}, "notes": ["By symmetry, the optical modes are 7Ag + 6E1g + 8E2g, seen in Raman spectra alone; 7Au + 8E1u, seen in infrared spectra alone; and 7Bg + 8Bu + 7E2u, seen in neither.", "Only a few kinds of bond are examined in naming a mode's motion, so it may also stretch others.", "The lines are at their harmonic, transverse frequencies. Stability away from Γ wasn't calculated. Intensities are areas, averaged over directions and for a mole of the formula as it's written. A relative one has the largest as 100, and is null where symmetry forbids the line. Brackets give the direction of the field that is absorbed. Only the main shares of the kinetic energy are given.", "The values leave out spin–orbit coupling.", "The remaining notes are on the crystal's structure and ground state.", "In a wide-gap oxide of Ti, V, Nb, Ta, Mo or W, the gap in r²SCAN is typically 0 to 15% below the measured edge of absorption, by our tests."], "structure": {"cell": {"a": 6.095, "c": 16.528}, "sites": [["Ba", "2a", 0, 0, 0.25], ["Ba", "2b", 0, 0, 0], ["Ba", "4f", "1/3", "2/3", 0.1336], ["Ta", "4f", "1/3", "2/3", 0.6596], ["O", "6h", 0.4738, 0.046, 0.25], ["O", "12i", 0.1089, 0.3562, 0.6084]], "relaxed_in": "r²SCAN", "starting_structure": "a calculated one from the Materials Project"}, "values": {"infrared_active_lines": 15, "strongest_line_cm-1": 625, "its_intensity_km_per_mol": 4209, "total_intensity_km_per_mol": 12296, "highest_polar_longitudinal_frequency_cm-1": 786, "lines": [{"frequency_cm-1": 38, "symmetry": "E2g", "relative_intensity": null, "raman_active": true, "kinetic_energy": "Ba 47%, Ta 36%, O 17%"}, {"frequency_cm-1": 43, "symmetry": "E2u", "relative_intensity": null, "raman_active": false, "kinetic_energy": "Ba 48%, Ta 31%, O 21%"}, {"frequency_cm-1": 47, "symmetry": "Bg", "relative_intensity": null, "raman_active": false, "kinetic_energy": "Ba 79%"}, {"frequency_cm-1": 49, "symmetry": "E1g", "relative_intensity": null, "raman_active": true, "kinetic_energy": "O 38%, Ba 32%, Ta 30%", "motion": "turns Ta₂O₉ groups"}, {"frequency_cm-1": 71, "symmetry": "Au (∥ c)", "relative_intensity": 3, "raman_active": false, "kinetic_energy": "Ba 56%, Ta 34%"}, {"frequency_cm-1": 76, "symmetry": "Au (∥ c)", "relative_intensity": 0, "raman_active": false, "kinetic_energy": "Ba 100%"}, {"frequency_cm-1": 80, "symmetry": "Bg", "relative_intensity": null, "raman_active": false, "kinetic_energy": "Ba 97%"}, {"frequency_cm-1": 90, "symmetry": "E2u", "relative_intensity": null, "raman_active": false, "kinetic_energy": "Ba 62%, O 34%"}, {"frequency_cm-1": 93, "symmetry": "E1u (⊥ c)", "relative_intensity": 1, "raman_active": false, "kinetic_energy": "Ba 97%"}, {"frequency_cm-1": 96, "symmetry": "Bg", "relative_intensity": null, "raman_active": false, "kinetic_energy": "Ta 69%, Ba 21%", "motion": "shifts Ta₂O₉ groups"}, {"frequency_cm-1": 97, "symmetry": "Ag", "relative_intensity": null, "raman_active": true, "kinetic_energy": "Ba 98%"}, {"frequency_cm-1": 101, "symmetry": "Bu", "relative_intensity": null, "raman_active": false, "kinetic_energy": "Ba 98%"}, {"frequency_cm-1": 101, "symmetry": "E2g", "relative_intensity": null, "raman_active": true, "kinetic_energy": "Ba 75%, O 17%"}, {"frequency_cm-1": 107, "symmetry": "E1u (⊥ c)", "relative_intensity": 18, "raman_active": false, "kinetic_energy": "Ba 55%, O 32%"}, {"frequency_cm-1": 126, "symmetry": "E2u", "relative_intensity": null, "raman_active": false, "kinetic_energy": "Ba 71%, O 22%"}, {"frequency_cm-1": 127, "symmetry": "E1g", "relative_intensity": null, "raman_active": true, "kinetic_energy": "Ba 62%, O 33%"}, {"frequency_cm-1": 129, "symmetry": "E1u (⊥ c)", "relative_intensity": 12, "raman_active": false, "kinetic_energy": "Ba 80%"}, {"frequency_cm-1": 129, "symmetry": "Bu", "relative_intensity": null, "raman_active": false, "kinetic_energy": "Ba 79%"}, {"frequency_cm-1": 130, "symmetry": "E2g", "relative_intensity": null, "raman_active": true, "kinetic_energy": "Ba 68%, O 21%"}, {"frequency_cm-1": 142, "symmetry": "Au (∥ c)", "relative_intensity": 6, "raman_active": false, "kinetic_energy": "Ba 87%"}, {"frequency_cm-1": 153, "symmetry": "E1g", "relative_intensity": null, "raman_active": true, "kinetic_energy": "Ta 58%, O 37%", "motion": "bends Ta₂O₉ groups"}, {"frequency_cm-1": 160, "symmetry": "E2u", "relative_intensity": null, "raman_active": false, "kinetic_energy": "Ta 49%, O 32%, Ba 19%", "motion": "bends Ta₂O₉ groups"}, {"frequency_cm-1": 164, "symmetry": "Bu", "relative_intensity": null, "raman_active": false, "kinetic_energy": "O 93%", "motion": "turns Ta₂O₉ groups"}, {"frequency_cm-1": 167, "symmetry": "E1u (⊥ c)", "relative_intensity": 8, "raman_active": false, "kinetic_energy": "O 74%", "motion": "bends Ta₂O₉ groups"}, {"frequency_cm-1": 170, "symmetry": "E2g", "relative_intensity": null, "raman_active": true, "kinetic_energy": "O 79%", "motion": "bends Ta₂O₉ groups"}, {"frequency_cm-1": 170, "symmetry": "Ag", "relative_intensity": null, "raman_active": true, "kinetic_energy": "O 94%", "motion": "turns Ta₂O₉ groups"}, {"frequency_cm-1": 204, "symmetry": "Ag", "relative_intensity": null, "raman_active": true, "kinetic_energy": "Ta 77%, O 23%", "motion": "bends Ta₂O₉ groups"}, {"frequency_cm-1": 212, "symmetry": "Au (∥ c)", "relative_intensity": 0, "raman_active": false, "kinetic_energy": "O 90%", "motion": "bends Ta₂O₉ groups"}, {"frequency_cm-1": 216, "symmetry": "Bu", "relative_intensity": null, "raman_active": false, "kinetic_energy": "Ta 68%, Ba 18%", "motion": "bends Ta₂O₉ groups"}, {"frequency_cm-1": 224, "symmetry": "Bg", "relative_intensity": null, "raman_active": false, "kinetic_energy": "O 97%", "motion": "bends Ta₂O₉ groups"}, {"frequency_cm-1": 269, "symmetry": "Bu", "relative_intensity": null, "raman_active": false, "kinetic_energy": "O 96%", "motion": "bends Ta₂O₉ groups"}, {"frequency_cm-1": 273, "symmetry": "Ag", "relative_intensity": null, "raman_active": true, "kinetic_energy": "O 96%", "motion": "bends Ta₂O₉ groups"}, {"frequency_cm-1": 300, "symmetry": "E2g", "relative_intensity": null, "raman_active": true, "kinetic_energy": "O 79%, Ta 20%", "motion": "stretches Ta–O"}, {"frequency_cm-1": 300, "symmetry": "Au (∥ c)", "relative_intensity": 27, "raman_active": false, "kinetic_energy": "O 84%, Ta 16%", "motion": "bends Ta₂O₉ groups"}, {"frequency_cm-1": 300, "symmetry": "E1u (⊥ c)", "relative_intensity": 56, "raman_active": false, "kinetic_energy": "O 79%, Ta 20%", "motion": "stretches Ta–O"}, {"frequency_cm-1": 304, "symmetry": "E2u", "relative_intensity": null, "raman_active": false, "kinetic_energy": "O 99%", "motion": "bends Ta₂O₉ groups"}, {"frequency_cm-1": 314, "symmetry": "E1g", "relative_intensity": null, "raman_active": true, "kinetic_energy": "O 99%", "motion": "bends Ta₂O₉ groups"}, {"frequency_cm-1": 316, "symmetry": "E1u (⊥ c)", "relative_intensity": 16, "raman_active": false, "kinetic_energy": "O 92%", "motion": "bends Ta₂O₉ groups"}, {"frequency_cm-1": 323, "symmetry": "E2g", "relative_intensity": null, "raman_active": true, "kinetic_energy": "O 93%", "motion": "bends Ta₂O₉ groups"}, {"frequency_cm-1": 356, "symmetry": "Bg", "relative_intensity": null, "raman_active": false, "kinetic_energy": "O 95%", "motion": "bends Ta₂O₉ groups"}, {"frequency_cm-1": 360, "symmetry": "Ag", "relative_intensity": null, "raman_active": true, "kinetic_energy": "O 90%", "motion": "bends Ta₂O₉ groups"}, {"frequency_cm-1": 365, "symmetry": "Bu", "relative_intensity": null, "raman_active": false, "kinetic_energy": "O 90%", "motion": "bends Ta₂O₉ groups"}, {"frequency_cm-1": 431, "symmetry": "E1u (⊥ c)", "relative_intensity": 4, "raman_active": false, "kinetic_energy": "O 100%", "motion": "bends Ta₂O₉ groups"}, {"frequency_cm-1": 431, "symmetry": "E2g", "relative_intensity": null, "raman_active": true, "kinetic_energy": "O 100%", "motion": "bends Ta₂O₉ groups"}, {"frequency_cm-1": 443, "symmetry": "E2u", "relative_intensity": null, "raman_active": false, "kinetic_energy": "O 99%", "motion": "stretches Ta–O antisymmetrically"}, {"frequency_cm-1": 444, "symmetry": "E1g", "relative_intensity": null, "raman_active": true, "kinetic_energy": "O 99%", "motion": "stretches Ta–O antisymmetrically"}, {"frequency_cm-1": 499, "symmetry": "Au (∥ c)", "relative_intensity": 31, "raman_active": false, "kinetic_energy": "O 93%", "motion": "stretches Ta–O"}, {"frequency_cm-1": 532, "symmetry": "Bu", "relative_intensity": null, "raman_active": false, "kinetic_energy": "O 97%", "motion": "stretches Ta–O symmetrically"}, {"frequency_cm-1": 532, "symmetry": "Ag", "relative_intensity": null, "raman_active": true, "kinetic_energy": "O 98%", "motion": "stretches Ta–O symmetrically"}, {"frequency_cm-1": 585, "symmetry": "Bg", "relative_intensity": null, "raman_active": false, "kinetic_energy": "O 92%", "motion": "stretches Ta–O"}, {"frequency_cm-1": 625, "symmetry": "E1u (⊥ c)", "relative_intensity": 100, "raman_active": false, "kinetic_energy": "O 92%", "motion": "stretches Ta–O antisymmetrically"}, {"frequency_cm-1": 626, "symmetry": "E2u", "relative_intensity": null, "raman_active": false, "kinetic_energy": "O 93%", "motion": "stretches Ta–O antisymmetrically"}, {"frequency_cm-1": 637, "symmetry": "E2g", "relative_intensity": null, "raman_active": true, "kinetic_energy": "O 93%", "motion": "stretches Ta–O antisymmetrically"}, {"frequency_cm-1": 638, "symmetry": "E1g", "relative_intensity": null, "raman_active": true, "kinetic_energy": "O 94%", "motion": "stretches Ta–O antisymmetrically"}, {"frequency_cm-1": 760, "symmetry": "Au (∥ c)", "relative_intensity": 11, "raman_active": false, "kinetic_energy": "O 99%", "motion": "stretches Ta–O symmetrically"}, {"frequency_cm-1": 793, "symmetry": "Bg", "relative_intensity": null, "raman_active": false, "kinetic_energy": "O 98%", "motion": "stretches Ta–O symmetrically"}, {"frequency_cm-1": 797, "symmetry": "Bu", "relative_intensity": null, "raman_active": false, "kinetic_energy": "O 97%", "motion": "stretches Ta–O symmetrically"}, {"frequency_cm-1": 803, "symmetry": "Ag", "relative_intensity": null, "raman_active": true, "kinetic_energy": "O 98%", "motion": "stretches Ta–O symmetrically"}]}, "ground_state": {"method": "r²SCAN", "program": "dft", "energy_above_hull_meV_per_atom": 0, "magnetic_order": "none"}, "notes_on_the_results": {"notes": ["The Born charges, as means over directions and each element's atoms, are 2.82 for Ba, 5.02 for Ta and −2.37 for O. A line's dipole needn't follow from the mean Born charges, since their principal values run from 1.85 to 4.18 for Ba and from −3.90 to −1.35 for O.", "The remaining notes are on the crystal's structure and ground state.", "The crystal's relaxation began in space group P2_1/c with 60 atoms in the primitive cell, and ended within 0.03 Å of the higher symmetry of space group P6_3/m."]}, "run_times": {"this_property": ["r²SCAN DFPT Γ-point phonons, permittivity and Born charges with their ground state (30 atoms, 32 k-points, further k-points of its own for the field's response): 2.1 min on 16 vCPUs (AMD EPYC)."]}}